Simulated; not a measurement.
{"material": "TiAl on O-terminated diamond(111)", "family": "contacts to diamond", "design": {"semiconductor": "diamond", "face": "(111)", "contact": "TiAl", "termination": "O"}, "name": "TiAl on O-terminated diamond(111)", "semiconductor": "diamond", "semiconductor_face": "(111)", "contact": "TiAl", "contact_structure": "L1₀", "contact_space_group": "P4/mmm", "spin": "none, so any magnetic order is left out", "terminating_element": "O", "segregated_element": null, "method": "Periodic cells of alternating semiconductor and contact, each with two interfaces and its own orientation of the contact, which takes the strain. The learned potential PET-MAD chose each cell's endings and arrangement. Our DFT code then relaxed all but the semiconductor's middle in r²SCAN (PAW, 480 eV). A barrier joins r²SCAN's Fermi level to the bulk's HSE06 band edges through the electrostatic potential in that middle, with spin–orbit coupling in the valence edge. It and the interface energy are means of the cell's two interfaces. The interface energy is against the bulk semiconductor and the strained contact, whose strain energy is the learned potential's, at the chemical potentials given, which are in the middle of any range that is left free, and against the pure element for any added atoms. That with no reservoir has each cell at the potentials that favour it least, of those that the two crystals allow. A relaxation has settled once its forces are under 0.12 eV/Å and the next step promises under 0.03 eV, or once they are under 0.35 eV/Å and two steps have gained under 0.03 eV.", "check_against_measurements": {"summary": "This method failed its comparison with measurements on such contacts. Against published hole barriers of 38 contacts on bare or terminated diamond, it was 0.62 eV off (root mean square), and 0.31 eV too high on average. The difference between two contacts or terminations was 0.66 eV off, which ties with the 0.67 eV of predicting none. Compounds and interface energies are unchecked. That comparison came before terminated faces were made to keep their order, and a rerun of most of those cases was no better. The calculated gap is 5.30 eV, against a measured 5.47 (as quoted by Baumann and Nemanich, Journal of Applied Physics 83, 2072, 1998). So these values are this method's, and aren't known to be a real contact's.", "properties": {}}, "notes": ["with one cell, the barrier is that of the arrangement found, and another search could give a different one", "the interface energy includes the added atoms' binding, against their own gas or crystal, so it can be negative", "every interface is clean and at 0 K; the search lets the outer 3 to 4 Å of each crystal mix, which for a reactive metal can take up most or all of the contact, as that may be only 11 Å thick", "the search is short and can miss the lowest arrangement, and the barriers have no image lowering or band bending", "the k-mesh is shifted to leave out the zone's centre, so states at a band's very edge aren't sampled; a negative barrier means that the Fermi level lies in the band, and its size is rough", "VASP supplied the band edges' small steps from the k-mesh to the true extrema, and the spin–orbit shift", "each face has one terminating atom for each of its outer atoms, and the search favoured arrangements that keep that layer on it under the contact"], "electron_barrier_eV": 3.34, "hole_barrier_eV": 1.96, "hse06_band_gap_eV": 5.3, "interface_energy_J_per_m2": -6.2, "interface_energy_with_no_reservoir_J_per_m2": -6.2, "values_are": "means over the cells", "cells_without_a_result": 0, "barrier_standard_error_eV": 0.52, "barrier_standard_error_is": "from the 0.52 eV by which such a contact's cells usually scatter", "chemical_potentials_against_the_elements_eV": {"C": 0.0, "Ti": -0.45, "Al": -0.45}, "cells": [{"contact_face": "(111)", "contact_strains_percent": [3.4, 1.9], "area_angstrom2": 43.9, "formula": "C160Al18O16Ti18", "electron_barrier_eV": 3.34, "hole_barrier_eV": 1.96, "interface_energy_J_per_m2": -6.2, "k_mesh": [6, 4, 1], "largest_force_eV_per_angstrom": 0.216, "relaxation_settled": true, "thickest_mixed_layer_angstrom": 0.0, "contact_atoms": 36, "contact_atoms_over_3.6_angstrom_from_the_semiconductors": 24, "structure_from_the_learned_potential": {"lattice_angstrom": [[5.035, 0.0, 0.0], [0.0, 8.722, 0.0], [2.062, 2.162, 36.01]], "species": ["Al", "Al", "Al", "Ti", "Ti", "Ti", "Ti", "Al", "Ti", "Ti", "Al", "Al", "O", "O", "O", "O", "O", "O", "O", "O", "C", "C", "C", "C", "C", "C", "C", "C", "C", "C", "C", "C", "C", "C", "C", "C", "C", "C", "C", "C", "C", "C", "C", "C", "C", "C", "C", "C", "C", "C", "C", "C", "C", "C", "C", "C", "C", "C", "C", "C", "C", "C", "C", "C", "C", "C", "C", "C", "C", "C", "C", "C", "C", "C", "C", "C", "C", "C", "C", "C", "C", "C", "C", "C", "C", "C", "C", "C", "C", "C", "C", "C", "C", "C", "C", "C", "C", "C", "C", "C", "C", "C", "C", "C", "C", "C", "C", "C", "C", "C", "C", "C", "C", "C", "C", "C", "C", "C", "C", "C", "C", "C", "C", "C", "C", "C", "C", "C", "C", "C", "C", "C", "C", "C", "C", "C", "C", "C", "C", "C", "C", "C", "C", "C", "C", "C", "C", "C", "C", "C", "C", "C", "C", "C", "C", "C", "C", "C", "C", "C", "C", "C", "C", "C", "C", "C", "C", "C", "C", "C", "C", "C", "C", "C", "C", "C", "C", "C", "C", "C", "O", "O", "O", "O", "O", "O", "O", "O", "Al", "Al", "Ti", "Ti", "Al", "Ti", "Ti", "Ti", "Ti", "Al", "Al", "Al", "Al", "Al", "Al", "Ti", "Ti", "Ti", "Al", "Al", "Al", "Ti", "Ti", "Ti"], "cartesian_positions_angstrom": [[0.758, 1.554, -15.659], [0.755, 7.205, -15.65], [0.767, 4.378, -15.622], [3.31, 2.861, -15.576], [3.308, 5.892, -15.571], [3.179, 0.015, -15.571], [0.038, 0.031, -13.62], [2.475, 4.37, -13.558], [5.015, 2.936, -13.27], [5.016, 5.803, -13.265], [2.55, 1.495, -13.06], [2.553, 7.243, -13.06], [1.256, 2.177, -11.956], [2.517, 0.003, -11.962], [1.263, 6.546, -11.96], [-0.006, 4.365, -11.939], [3.79, 2.182, -11.927], [3.785, 6.536, -11.926], [5.009, 8.717, -11.874], [2.529, 4.357, -11.881], [1.259, 2.181, -10.54], [1.259, 6.541, -10.544], [2.513, 0.006, -10.532], [2.518, 4.363, -10.54], [-0.0, 4.362, -10.533], [3.779, 2.182, -10.524], [3.779, 6.54, -10.523], [5.032, -0.001, -10.51], [2.516, 7.273, -10.021], [0.001, 2.906, -10.028], [1.258, 5.092, -10.016], [1.257, 0.728, -10.006], [0.001, 7.266, -10.009], [2.518, 2.909, -10.016], [3.775, 0.726, -10.006], [3.778, 5.088, -10.013], [2.516, 7.27, -8.478], [1.258, 0.732, -8.467], [1.256, 5.088, -8.476], [0.001, 2.912, -8.482], [2.515, 2.911, -8.479], [3.775, 0.731, -8.468], [-0.002, 7.266, -8.471], [3.777, 5.089, -8.478], [2.517, 1.459, -7.961], [2.516, 5.815, -7.965], [3.774, 7.996, -7.958], [1.257, 7.995, -7.959], [5.035, 1.461, -7.956], [1.257, 3.635, -7.958], [-0.001, 5.814, -7.958], [3.776, 3.637, -7.963], [2.518, 1.458, -6.421], [2.514, 5.818, -6.422], [1.261, 7.998, -6.416], [0.001, 1.453, -6.413], [3.778, 7.994, -6.417], [1.254, 3.638, -6.418], [-0.002, 5.813, -6.42], [3.776, 3.634, -6.422], [2.52, 0.003, -5.906], [1.254, 6.542, -5.908], [2.517, 4.363, -5.908], [5.035, -0.001, -5.903], [3.777, 2.182, -5.905], [3.775, 6.539, -5.908], [-0.004, 4.363, -5.902], [1.259, 2.184, -5.907], [2.519, 8.722, -4.366], [1.259, 6.541, -4.368], [2.52, 4.362, -4.366], [3.776, 6.544, -4.368], [0.001, -0.002, -4.362], [3.777, 2.179, -4.365], [0.0, 4.359, -4.361], [1.259, 2.178, -4.366], [3.777, 5.091, -3.854], [1.26, 5.088, -3.854], [0.0, 7.264, -3.852], [3.776, 0.725, -3.854], [2.517, 7.269, -3.855], [1.261, 0.724, -3.853], [0.001, 2.904, -3.853], [2.517, 2.908, -3.854], [3.777, 5.088, -2.313], [1.259, 5.088, -2.313], [0.0, 7.268, -2.313], [3.777, 0.727, -2.313], [2.518, 7.268, -2.313], [1.259, 0.727, -2.313], [0.0, 2.907, -2.313], [2.518, 2.907, -2.313], [0.0, 5.814, -1.799], [2.518, 5.814, -1.799], [1.259, 7.995, -1.799], [0.0, 1.454, -1.799], [3.777, 7.995, -1.799], [2.518, 1.454, -1.799], [1.259, 3.634, -1.799], [3.777, 3.634, -1.799], [0.0, 5.814, -0.257], [2.518, 5.814, -0.257], [1.259, 7.995, -0.257], [0.0, 1.454, -0.257], [3.777, 7.995, -0.257], [2.518, 1.454, -0.257], [1.259, 3.634, -0.257], [3.777, 3.634, -0.257], [1.259, 6.541, 0.257], [3.777, 6.541, 0.257], [2.518, 8.722, 0.257], [1.259, 2.18, 0.257], [0.0, 0.0, 0.257], [3.777, 2.18, 0.257], [2.518, 4.361, 0.257], [0.0, 4.361, 0.257], [1.259, 6.541, 1.799], [3.777, 6.541, 1.799], [2.518, 8.722, 1.799], [1.259, 2.18, 1.799], [0.0, 0.0, 1.799], [3.777, 2.18, 1.799], [2.518, 4.361, 1.799], [0.0, 4.361, 1.799], [2.518, 7.268, 2.313], [0.0, 7.268, 2.313], [3.777, 0.727, 2.313], [2.518, 2.907, 2.313], [1.259, 0.727, 2.313], [0.0, 2.907, 2.313], [3.777, 5.088, 2.313], [1.259, 5.088, 2.313], [2.514, 7.266, 3.855], [-0.003, 7.265, 3.854], [3.775, 0.723, 3.853], [2.518, 2.911, 3.856], [1.26, 0.727, 3.852], [0.002, 2.908, 3.854], [3.772, 5.088, 3.856], [1.259, 5.092, 3.853], [3.774, 7.992, 4.365], [5.032, 5.813, 4.37], [1.255, 7.996, 4.363], [2.519, 1.454, 4.362], [5.035, 1.452, 4.364], [2.517, 5.814, 4.374], [1.26, 3.637, 4.365], [3.779, 3.634, 4.366], [3.775, 7.996, 5.902], [2.512, 1.453, 5.902], [1.26, 7.999, 5.908], [1.251, 3.632, 5.902], [0.002, 5.813, 5.911], [-0.004, 1.451, 5.907], [2.512, 5.813, 5.913], [3.77, 3.625, 5.908], [1.256, 2.181, 6.424], [5.03, 4.357, 6.414], [2.511, 4.354, 6.416], [2.522, 8.722, 6.424], [5.031, 8.722, 6.423], [3.77, 2.173, 6.427], [3.775, 6.542, 6.415], [1.258, 6.544, 6.422], [1.251, 2.174, 7.967], [-0.008, 4.359, 7.952], [5.027, -0.003, 7.959], [3.766, 6.541, 7.956], [2.511, 4.356, 7.959], [2.513, 8.715, 7.965], [3.768, 2.177, 7.974], [1.256, 6.536, 7.968], [3.773, 5.086, 8.457], [5.024, 7.267, 8.465], [5.023, 2.905, 8.47], [1.253, 5.081, 8.478], [3.769, 0.722, 8.478], [1.254, 0.717, 8.488], [2.513, 7.267, 8.487], [2.512, 2.902, 8.49], [1.252, 0.723, 9.829], [3.792, 5.087, 9.822], [5.026, 7.268, 9.87], [5.024, 2.901, 9.874], [3.78, 0.725, 9.883], [2.513, 7.266, 9.902], [1.262, 5.082, 9.908], [2.522, 2.907, 9.907], [1.23, 6.567, 11.003], [1.234, 3.601, 11.004], [3.801, 8.009, 11.212], [3.806, 2.15, 11.218], [1.3, 0.719, 11.501], [3.753, 5.075, 11.568], [0.48, 7.926, 13.512], [0.481, 2.239, 13.516], [0.619, 5.086, 13.509], [3.019, 0.723, 13.562], [3.029, 6.618, 13.592], [3.026, 3.547, 13.598], [4.641, 6.535, 15.841], [4.638, 0.726, 15.818], [4.641, 3.634, 15.84], [2.116, 7.983, 15.83], [2.125, 2.178, 15.836], [2.124, 5.086, 15.812], [1.213, 6.538, 18.132], [1.209, 0.729, 18.109], [1.208, 3.63, 18.109], [3.739, 7.997, 18.124], [3.732, 2.172, 18.142], [3.729, 5.079, 18.117]]}, "structure_relaxed_in_r2scan": {"lattice_angstrom": [[5.035, 0.0, 0.0], [0.0, 8.722, 0.0], [2.164, 2.176, 35.998]], "species": ["Al", "Al", "Al", "Ti", "Ti", "Ti", "Ti", "Al", "Ti", "Ti", "Al", "Al", "O", "O", "O", "O", "O", "O", "O", "O", "C", "C", "C", "C", "C", "C", "C", "C", "C", "C", "C", "C", "C", "C", "C", "C", "C", "C", "C", "C", "C", "C", "C", "C", "C", "C", "C", "C", "C", "C", "C", "C", "C", "C", "C", "C", "C", "C", "C", "C", "C", "C", "C", "C", "C", "C", "C", "C", "C", "C", "C", "C", "C", "C", "C", "C", "C", "C", "C", "C", "C", "C", "C", "C", "C", "C", "C", "C", "C", "C", "C", "C", "C", "C", "C", "C", "C", "C", "C", "C", "C", "C", "C", "C", "C", "C", "C", "C", "C", "C", "C", "C", "C", "C", "C", "C", "C", "C", "C", "C", "C", "C", "C", "C", "C", "C", "C", "C", "C", "C", "C", "C", "C", "C", "C", "C", "C", "C", "C", "C", "C", "C", "C", "C", "C", "C", "C", "C", "C", "C", "C", "C", "C", "C", "C", "C", "C", "C", "C", "C", "C", "C", "C", "C", "C", "C", "C", "C", "C", "C", "C", "C", "C", "C", "C", "C", "C", "C", "C", "C", "O", "O", "O", "O", "O", "O", "O", "O", "Al", "Al", "Ti", "Ti", "Al", "Ti", "Ti", "Ti", "Ti", "Al", "Al", "Al", "Al", "Al", "Al", "Ti", "Ti", "Ti", "Al", "Al", "Al", "Ti", "Ti", "Ti"], "cartesian_positions_angstrom": [[0.736, 1.555, -15.662], [0.741, 7.184, -15.65], [0.716, 4.366, -15.611], [3.269, 2.869, -15.584], [3.277, 5.872, -15.57], [3.131, 0.008, -15.526], [0.036, 0.016, -13.621], [2.476, 4.365, -13.563], [5.017, 2.935, -13.298], [5.018, 5.795, -13.28], [2.559, 1.471, -13.059], [2.56, 7.253, -13.061], [1.27, 2.168, -11.972], [2.508, -0.0, -11.957], [1.272, 6.555, -11.966], [-0.002, 4.362, -11.945], [3.787, 2.175, -11.937], [3.785, 6.545, -11.931], [5.025, 8.717, -11.87], [2.517, 4.36, -11.885], [1.262, 2.184, -10.555], [1.261, 6.538, -10.55], [2.516, -0.002, -10.535], [2.517, 4.362, -10.548], [-0.003, 4.364, -10.544], [3.779, 2.183, -10.537], [3.782, 6.537, -10.534], [5.031, -0.004, -10.514], [2.519, 7.265, -10.03], [0.002, 2.909, -10.035], [1.258, 5.087, -10.026], [1.259, 0.728, -10.025], [0.003, 7.262, -10.016], [2.518, 2.909, -10.02], [3.774, 0.728, -10.014], [3.777, 5.087, -10.013], [2.517, 7.269, -8.482], [1.261, 0.729, -8.482], [1.256, 5.091, -8.482], [-0.001, 2.908, -8.485], [2.518, 2.907, -8.478], [3.773, 0.729, -8.476], [0.001, 7.262, -8.477], [3.779, 5.09, -8.475], [2.516, 1.454, -7.96], [2.516, 5.815, -7.966], [3.776, 7.995, -7.965], [1.258, 7.995, -7.967], [5.036, 1.455, -7.968], [1.257, 3.635, -7.972], [0.002, 5.814, -7.954], [3.777, 3.636, -7.965], [2.515, 1.451, -6.422], [2.516, 5.817, -6.423], [1.259, 7.998, -6.425], [-0.001, 1.451, -6.425], [3.776, 7.994, -6.423], [1.258, 3.633, -6.429], [0.002, 5.818, -6.416], [3.78, 3.63, -6.422], [2.518, -0.002, -5.908], [1.261, 6.546, -5.905], [2.518, 4.36, -5.916], [5.035, -0.002, -5.906], [3.776, 2.176, -5.911], [3.775, 6.542, -5.905], [0.002, 4.362, -5.91], [1.257, 2.179, -5.913], [2.519, 8.722, -4.367], [1.26, 6.538, -4.364], [2.52, 4.358, -4.374], [3.776, 6.538, -4.364], [0.001, -0.0, -4.364], [3.775, 2.18, -4.37], [0.001, 4.357, -4.368], [1.26, 2.182, -4.371], [3.777, 5.083, -3.854], [1.262, 5.082, -3.855], [0.0, 7.266, -3.854], [3.777, 0.727, -3.854], [2.517, 7.268, -3.854], [1.26, 0.729, -3.855], [-0.001, 2.904, -3.854], [2.518, 2.908, -3.854], [3.777, 5.088, -2.313], [1.259, 5.088, -2.313], [0.0, 7.268, -2.313], [3.777, 0.727, -2.313], [2.518, 7.268, -2.313], [1.259, 0.727, -2.313], [0.0, 2.907, -2.313], [2.518, 2.907, -2.313], [0.0, 5.814, -1.799], [2.518, 5.814, -1.799], [1.259, 7.995, -1.799], [0.0, 1.454, -1.799], [3.777, 7.995, -1.799], [2.518, 1.454, -1.799], [1.259, 3.634, -1.799], [3.777, 3.634, -1.799], [0.0, 5.814, -0.257], [2.518, 5.814, -0.257], [1.259, 7.995, -0.257], [0.0, 1.454, -0.257], [3.777, 7.995, -0.257], [2.518, 1.454, -0.257], [1.259, 3.634, -0.257], [3.777, 3.634, -0.257], [1.259, 6.541, 0.257], [3.777, 6.541, 0.257], [2.518, 8.722, 0.257], [1.259, 2.18, 0.257], [0.0, 0.0, 0.257], [3.777, 2.18, 0.257], [2.518, 4.361, 0.257], [0.0, 4.361, 0.257], [1.259, 6.541, 1.799], [3.777, 6.541, 1.799], [2.518, 8.722, 1.799], [1.259, 2.18, 1.799], [0.0, 0.0, 1.799], [3.777, 2.18, 1.799], [2.518, 4.361, 1.799], [0.0, 4.361, 1.799], [2.518, 7.268, 2.313], [0.0, 7.268, 2.313], [3.777, 0.727, 2.313], [2.518, 2.907, 2.313], [1.259, 0.727, 2.313], [0.0, 2.907, 2.313], [3.777, 5.088, 2.313], [1.259, 5.088, 2.313], [2.518, 7.269, 3.854], [0.002, 7.268, 3.853], [3.778, 0.725, 3.855], [2.52, 2.91, 3.854], [1.262, 0.726, 3.856], [0.004, 2.909, 3.854], [3.778, 5.088, 3.855], [1.26, 5.089, 3.853], [3.778, 7.993, 4.369], [5.036, 5.816, 4.369], [1.26, 7.995, 4.369], [2.52, 1.456, 4.369], [5.037, 1.455, 4.368], [2.518, 5.814, 4.369], [1.262, 3.636, 4.368], [3.78, 3.634, 4.368], [3.776, 7.997, 5.908], [2.518, 1.453, 5.912], [1.26, 7.999, 5.911], [1.258, 3.631, 5.906], [-0.0, 5.816, 5.912], [-0.0, 1.453, 5.911], [2.517, 5.815, 5.911], [3.776, 3.629, 5.91], [1.26, 2.18, 6.426], [5.037, 4.359, 6.42], [2.516, 4.357, 6.422], [2.52, 8.722, 6.43], [5.034, 8.722, 6.426], [3.774, 2.177, 6.429], [3.774, 6.546, 6.423], [1.259, 6.545, 6.426], [1.262, 2.184, 7.968], [0.007, 4.36, 7.958], [5.039, -0.0, 7.964], [3.777, 6.545, 7.962], [2.52, 4.36, 7.964], [2.521, 8.721, 7.973], [3.776, 2.183, 7.978], [1.26, 6.542, 7.974], [3.783, 5.089, 8.458], [5.033, 7.271, 8.479], [5.034, 2.905, 8.483], [1.266, 5.088, 8.481], [3.783, 0.726, 8.487], [1.263, 0.729, 8.491], [2.518, 7.269, 8.495], [2.518, 2.908, 8.5], [1.263, 0.73, 9.828], [3.792, 5.092, 9.813], [5.03, 7.264, 9.876], [5.028, 2.913, 9.882], [3.782, 0.726, 9.888], [2.507, 7.253, 9.911], [1.27, 5.089, 9.902], [2.507, 2.92, 9.916], [1.218, 6.557, 11.007], [1.218, 3.618, 11.005], [3.795, 8.014, 11.224], [3.796, 2.154, 11.241], [1.301, 0.724, 11.506], [3.741, 5.073, 11.564], [0.496, 7.94, 13.514], [0.504, 2.219, 13.528], [0.642, 5.081, 13.47], [3.057, 0.723, 13.555], [3.031, 6.627, 13.592], [3.037, 3.534, 13.605], [4.675, 6.535, 15.831], [4.684, 0.728, 15.846], [4.683, 3.631, 15.843], [2.164, 7.991, 15.826], [2.179, 2.177, 15.853], [2.157, 5.086, 15.787], [1.251, 6.537, 18.096], [1.26, 0.73, 18.111], [1.252, 3.634, 18.098], [3.771, 7.995, 18.115], [3.778, 2.178, 18.153], [3.756, 5.088, 18.088]]}}], "run_times": ["structure search with the learned potential PET-MAD, 3 runs (212 to 265 atoms): 1,689 to 2,535 s each on 16 vCPUs (AMD EPYC).", "r²SCAN relaxation in our DFT code (212 atoms): 445 s on 16 vCPUs (AMD EPYC).", "r²SCAN single point in our DFT code (212 atoms): 837 s on 16 vCPUs (AMD EPYC)."]}